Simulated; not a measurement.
{"formula": "ScIr2Ga2", "space_group": "P4/mbm", "property": "relaxed structure and formation energy", "method": {"name": "r²SCAN", "program": "our DFT code", "known_error": "On alloys and other crystals with few anions or none in our tests, it missed measured formation enthalpies by 0.05 eV per atom and volumes by 1.5% on average. Its competing phases and elements may have used any of our builds. Put on one zero, their energies agreed within 0.13 meV per atom in nine of ten, but about one magnetic run in fifty ended in another state."}, "notes": ["A learned potential took the relaxation's first steps, and DFT finished it. No distortion of lower symmetry was looked for, except any that an order of spins or orbitals brings, so the crystal may be unstable against one.", "The values with spin–orbit coupling rest on a further run, with no atom moved and the spins started along c. All the others leave it out. In our tests on six compounds, our DFT code and VASP differed by 0.01 eV per atom on average in the coupling's effect on the formation energy.", "The hull is built from a list of measured and predicted phases of these elements, in the same method. Most of those were relaxed by a learned potential and then loosely by DFT, which in a few left the potential's cell as it was.", "In our tests the cohesive energies of 22 transition metals missed by 0.4 eV per atom on average, and a compound carries its elements' errors in proportion.", "The states at the Fermi level are averaged over about 0.1 eV.", "The formation energy is relative to hcp Sc (ferromagnetic in r²SCAN, unlike the real metal; the moments lower that metal by about 40 meV per Sc atom), fcc Ir and α-Ga.", "Our list of phases has no other structure of this formula, so none was compared."], "caution": "Some of these results are doubtful; see the notes after them.", "values": {"formation_energy_eV_per_atom": -0.682, "energy_above_hull_meV_per_atom": 106, "cohesive_energy_eV_per_atom": 5.47, "band_gap_eV": 0.0, "states_at_fermi_level_per_eV_per_atom": 0.4, "unenhanced_sommerfeld_coefficient_mJ_per_K2_per_mol_of_atoms": 0.94, "density_g_per_cm3": 12.27, "volume_Å3_per_atom": 15.4, "magnetic_order": "ferromagnetic", "kind_of_order_is_decided_in_this_method": false, "net_moment_μB_per_formula_unit": 0.27, "formation_energy_with_spin_orbit_eV_per_atom": -0.66, "band_gap_with_spin_orbit_eV": 0.0, "states_at_fermi_level_with_spin_orbit_per_eV_per_atom": 0.41, "dimensions_of_bonding": 3, "is_polar": false, "nearest_neighbours_Å": {"Ir–Ga": 2.53, "Sc–Sc": 2.86}, "neighbours": {"Sc": "2 Sc at 2.86 Å, 4 Ga at 2.90 Å and 8 Ir at 3.07 Å", "Ir": "6 Ga (2 at 2.53 and 4 at 2.64 Å), 2 Ir at 2.86 Å and 4 Sc at 3.07 Å", "Ga": "6 Ir (2 at 2.53 and 4 at 2.64 Å), 3 Ga (1 at 2.60 and 2 at 2.86 Å) and 2 Sc at 2.90 Å"}, "lowest_mixture_of_other_formulas": [{"formula": "ScIr2Ga", "space_group": "Fm-3m", "share_of_atoms": 0.421, "formation_energy_eV_per_atom": -0.872, "structure_is_from": "the Materials Project"}, {"formula": "Ir3Ga5", "space_group": "P-4n2", "share_of_atoms": 0.295, "formation_energy_eV_per_atom": -0.517, "structure_is_from": "the Materials Project"}, {"formula": "Sc6Ir5Ga7", "space_group": "P6_3/mcm", "share_of_atoms": 0.284, "formation_energy_eV_per_atom": -0.943, "structure_is_from": "OQMD"}], "energy_above_that_mixture_meV_per_atom": 106}, "structure": {"cell": {"a": 7.342, "c": 2.857}, "sites": [["Sc", "2a", 0, 0, 0], ["Ir", "4h", 0.1736, 0.6736, 0.5], ["Ga", "4g", 0.375, 0.875, 0]], "relaxed_in": "r²SCAN", "before_relaxation": {"source": "a calculated one from the Alexandria database", "space_group": "P4/mbm", "cell": {"a": 7.406, "c": 2.883}, "sites": [["Sc", "2a", 0, 0, 0], ["Ir", "4h", 0.1739, 0.6739, 0.5], ["Ga", "4g", 0.3749, 0.8749, 0]]}}, "notes_on_the_results": {"notes": ["The magnetic order is undecided, since the lowest states are too close to rank with confidence. DFT often gives a metal weak moments that the real one lacks, so this one's may not be real."]}, "run_times": {"relaxation_and_ground_state": ["The learned potential PET-MAD, first guess at the structure, which DFT may not use (10 atoms): 19 s on 4 vCPUs (AMD EPYC).", "Our DFT code, r²SCAN single point, 10 runs: from 12 s (10 atoms, 192 k-points, light settings) to 75 s (20 atoms, 96 k-points, spin-polarised, light settings) on 4 vCPUs (Intel Xeon), summing to 5.4 min.", "Our DFT code, r²SCAN single point, 8 runs (spin-polarised): from 8 s (20 atoms, 96 k-points, light settings) to 72 s (40 atoms, 4×4×4 k-mesh, light settings) on 16 vCPUs, summing to 5.8 min.", "Our DFT code, r²SCAN relaxation (10 atoms, 252 k-points, spin-polarised, 6 steps): 31 s on 16 vCPUs (Intel Xeon).", "Our DFT code, r²SCAN single point with band energies (10 atoms, 576 k-points, bands at 168 k-points, spin-polarised): 22 s on 16 vCPUs (Intel Xeon).", "Our DFT code, r²SCAN single point with density of states (10 atoms, 162 k-points, 1,296-point k-mesh for the density of states, spin-polarised): 14 s on 16 vCPUs (AMD EPYC).", "Our DFT code, r²SCAN+SOC single point with density of states (10 atoms, 162 k-points, 1,296-point k-mesh for the density of states): 24 s on 16 vCPUs (AMD EPYC).", "Together these used 2.3 vCPU-hours."]}}